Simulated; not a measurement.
{"formula": "CoRhGa2", "space_group": "P4/mmm", "property": "Bader charges", "method": {"name": "r²SCAN, with Bader's analysis of the density", "program": "our DFT code", "known_error": "In our tests on over 100 crystals, our DFT code's and VASP's mean charges of an element differed by 0.01 e in the median, and by about 0.3 e at most, in perchlorates, where our DFT code's match a calculation with all the electrons."}, "notes": ["A Bader charge is not an oxidation state: in a salt it's usually smaller, and in an alloy it also counts how the atoms share the space.", "Our own script averages the atoms' charges, and gives any maximum of the density on a bond between two like atoms of a non-metal or metalloid to those atoms.", "Electrons between the atoms, as in an electride, count as an atom's unless the density has a maximum there.", "The remaining notes are on the crystal's structure and ground state.", "r²SCAN puts the magnetic metals Cr, Fe and Co too low in energy beside many of their compounds, so one that has been made can seem unstable, most of all where that element is among its competing phases.", "r²SCAN can give a metal moments that are too large, or that the real one lacks, and can choose the wrong order."], "caution": "The crystal's structure or ground state is in some doubt; see the notes after the results.", "values": {"mean_charges_e": {"Co": -0.28, "Rh": -0.7, "Ga": 0.49}, "mean_basin_volumes_Å3": {"Co": 12.2, "Rh": 16.1, "Ga": 11.2}}, "structure": {"cell": {"a": 2.926, "c": 5.914}, "sites": [["Co", "1a", 0, 0, 0], ["Rh", "1b", 0, 0, 0.5], ["Ga", "2h", 0.5, 0.5, 0.2363]], "relaxed_in": "r²SCAN", "starting_structure": "a calculated one from the Alexandria database"}, "ground_state": {"method": "r²SCAN", "program": "our DFT code", "energy_above_hull_meV_per_atom": 7, "magnetic_order": "antiferromagnetic"}, "notes_on_the_results": {"notes": ["The remaining notes are on the crystal's structure and ground state.", "Learned potentials relaxed some other structures of this formula and put them higher, and DFT didn't calculate them, so one may still be lower.", "In its magnetic order, a distortion strains the crystal by up to 0.5%, which is averaged out in the structure that is given."]}, "run_times": {"this_property": ["Our DFT code, r²SCAN single point with Bader charges (8 atoms, 2,048 k-points, spin-polarised): 85 s on 16 vCPUs (AMD EPYC)."]}}